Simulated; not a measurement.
{"material": "amorphous Zr₀.₈Ba₀.₂O₁.₁N₀.₄₇ on GaN", "family": "amorphous insulators on GaN and silicon carbide", "design": {"channel": "GaN", "host": "Zr", "guest": "Ba", "share": 0.2, "nitrogen": 0.3}, "what": "one periodic stack of amorphous Zr₀.₈Ba₀.₂O₁.₁N₀.₄₇ and GaN(0001), with two interfaces", "formula": "Ba8Ga120Zr33H18N142O50", "method": "Quenched from the melt with the learned potential PET-MAD, and partly relaxed in r²SCAN with the channel's inner planes held. The barriers use this stack's line-up, HSE06 edges for the channel, and dielectric-dependent PBE0 edges for the vibrating glass. The channel is two mirrored halves, whose backs are capped with hydrogen and face each other across a gap.", "check_against_measurements": {"summary": "Barriers for holes were compared with 18 photoemission values from three groups, mostly of simple oxides on GaN. A change of insulator within one group's values was 0.63 eV off, against 1.03 eV for predicting no change, but among the metal oxides alone it was hardly better than predicting no change. Barriers for electrons failed the same check (1.6 eV off, no better than no change), and oxynitrides, the interface's own dipole and the other properties are unchecked.", "properties": {"barrier for holes": {"bar": "missed, with an error in a change of 0.63 eV, where 0.5 was allowed and predicting no change gives 1.03", "least_change_taken_as_resolved": "0.65 eV"}}, "failed": {"barrier for electrons": "an error in a change of 1.63 eV, against a bar of 0.50 and 1.60 for predicting no change"}}, "known_limit": "Against 12 measured cases on GaN and SiC, ten of this method's conduction edges were within about 0.8 eV, as often high as low. MgO's was about 3 eV too low, and that of an oxide of Al and Ti 1.5 eV too high. So a change in the barrier for electrons between insulators was no better than predicting none.", "caveats": ["By our own rule, a cell is partly crystallised if its cations' strongest Bragg peak is over half a perfect crystal's. Glassy ones have 0.15 to 0.4 of it, and some lie between.", "The hybrid's gaps of these glasses can miss those of real films by about 2 eV either way. Silica's is 9.9 eV against a measured 8.9 (Afanas'ev and Stesmans, 2000), and MgO's barriers on GaN are 2.3 eV for holes and 0.1 for electrons, against a measured 1.2 and 2.8 (Supardan and colleagues, 2019)."], "against_photoemission": "This very pair wasn't compared. In the check's ZrO₂ on GaN, the insulator's conduction edge over the channel's valence edge is 0.32 eV below one group's measured value, and the barrier for holes is 0.75 eV above one group's measured value. Nitrogen moves the valence edge, and this design may miss by another amount.", "quench_ps": 13.8, "partly_crystallised": false, "strongest_bragg_peak_of_the_cations": 0.239, "barriers_ev": {"electrons": 0.867, "holes": 0.081}, "r2scan_gap_at_one_k_point_ev": 1.947, "largest_force_left_ev_angstrom": 0.101, "structure_from_learned_potential": {"lattice_angstrom": [[9.567, 5.524, 0.0], [-9.567, 5.524, 0.0], [0.0, 0.0, 47.159]], "sites_fractional": [["Ga", 0.0037, 0.5045, 0.595], ["Ga", 0.1709, 0.8441, 0.5963], ["Ga", 0.9994, 0.0034, 0.5981], ["Ga", 0.1698, 0.338, 0.5955], ["Ga", 0.3353, 0.6676, 0.5921], ["Ga", 0.3403, 0.1762, 0.595], ["Ga", 0.5037, 0.5079, 0.5975], ["Ga", 0.6671, 0.8352, 0.5953], ["Ga", 0.5006, 0.0021, 0.5856], ["Ga", 0.6687, 0.3446, 0.5957], ["Ga", 0.8363, 0.6701, 0.5921], ["Ga", 0.8409, 0.1711, 0.5971], ["N", 0.169, 0.6749, 0.5816], ["N", 0.336, 0.0076, 0.5805], ["N", 0.1681, 0.168, 0.5827], ["N", 0.336, 0.5014, 0.5808], ["N", 0.5024, 0.8363, 0.5797], ["N", 0.5033, 0.341, 0.5815], ["N", 0.6678, 0.6695, 0.5806], ["N", 0.8354, 0.0042, 0.5822], ["N", 0.67, 0.1726, 0.5837], ["N", 0.8366, 0.5019, 0.5807], ["N", 0.0047, 0.8407, 0.5816], ["N", 0.0013, 0.3369, 0.5813], ["Ga", 0.1662, 0.6678, 0.54], ["Ga", 0.3308, 0.0008, 0.5387], ["Ga", 0.166, 0.1665, 0.5407], ["Ga", 0.3338, 0.4989, 0.5398], ["Ga", 0.5008, 0.8316, 0.5382], ["Ga", 0.5006, 0.3351, 0.5402], ["Ga", 0.6658, 0.6662, 0.5398], ["Ga", 0.8344, 0.0006, 0.5407], ["Ga", 0.6706, 0.1705, 0.5396], ["Ga", 0.8342, 0.5003, 0.5396], ["Ga", 0.0009, 0.8352, 0.5401], ["Ga", 0.0007, 0.3341, 0.5402], ["N", 0.0, 0.5, 0.5263], ["N", 0.1667, 0.8333, 0.5263], ["N", 0.0, 0.0, 0.5263], ["N", 0.1667, 0.3333, 0.5263], ["N", 0.3333, 0.6667, 0.5263], ["N", 0.3333, 0.1667, 0.5263], ["N", 0.5, 0.5, 0.5263], ["N", 0.6667, 0.8333, 0.5263], ["N", 0.5, 0.0, 0.5263], ["N", 0.6667, 0.3333, 0.5263], ["N", 0.8333, 0.6667, 0.5263], ["N", 0.8333, 0.1667, 0.5263], ["Ga", 0.0, 0.5, 0.4848], ["Ga", 0.1667, 0.8333, 0.4848], ["Ga", 0.0, 0.0, 0.4848], ["Ga", 0.1667, 0.3333, 0.4848], ["Ga", 0.3333, 0.6667, 0.4848], ["Ga", 0.3333, 0.1667, 0.4848], ["Ga", 0.5, 0.5, 0.4848], ["Ga", 0.6667, 0.8333, 0.4848], ["Ga", 0.5, 0.0, 0.4848], ["Ga", 0.6667, 0.3333, 0.4848], ["Ga", 0.8333, 0.6667, 0.4848], ["Ga", 0.8333, 0.1667, 0.4848], ["N", 0.1667, 0.6667, 0.4712], ["N", 0.3333, 1.0, 0.4712], ["N", 0.1667, 0.1667, 0.4712], ["N", 0.3333, 0.5, 0.4712], ["N", 0.5, 0.8333, 0.4712], ["N", 0.5, 0.3333, 0.4712], ["N", 0.6667, 0.6667, 0.4712], ["N", 0.8333, 1.0, 0.4712], ["N", 0.6667, 0.1667, 0.4712], ["N", 0.8333, 0.5, 0.4712], ["N", 0.0, 0.8333, 0.4712], ["N", 1.0, 0.3333, 0.4712], ["Ga", 0.1667, 0.6667, 0.4297], ["Ga", 0.3333, 1.0, 0.4297], ["Ga", 0.1667, 0.1667, 0.4297], ["Ga", 0.3333, 0.5, 0.4297], ["Ga", 0.5, 0.8333, 0.4297], ["Ga", 0.5, 0.3333, 0.4297], ["Ga", 0.6667, 0.6667, 0.4297], ["Ga", 0.8333, 1.0, 0.4297], ["Ga", 0.6667, 0.1667, 0.4297], ["Ga", 0.8333, 0.5, 0.4297], ["Ga", 0.0, 0.8333, 0.4297], ["Ga", 1.0, 0.3333, 0.4297], ["N", 0.0, 0.5, 0.4162], ["N", 0.1667, 0.8333, 0.4162], ["N", 0.0, 0.0, 0.4162], ["N", 0.1667, 0.3333, 0.4162], ["N", 0.3333, 0.6667, 0.4162], ["N", 0.3333, 0.1667, 0.4162], ["N", 0.5, 0.5, 0.4162], ["N", 0.6667, 0.8333, 0.4162], ["N", 0.5, 0.0, 0.4162], ["N", 0.6667, 0.3333, 0.4162], ["N", 0.8333, 0.6667, 0.4162], ["N", 0.8333, 0.1667, 0.4162], ["Ga", 0.0, 0.5, 0.3747], ["Ga", 0.1667, 0.8333, 0.3747], ["Ga", 0.0, 0.0, 0.3747], ["Ga", 0.1667, 0.3333, 0.3747], ["Ga", 0.3333, 0.6667, 0.3747], ["Ga", 0.3333, 0.1667, 0.3747], ["Ga", 0.5, 0.5, 0.3747], ["Ga", 0.6667, 0.8333, 0.3747], ["Ga", 0.5, 0.0, 0.3747], ["Ga", 0.6667, 0.3333, 0.3747], ["Ga", 0.8333, 0.6667, 0.3747], ["Ga", 0.8333, 0.1667, 0.3747], ["N", 0.1667, 0.6667, 0.3611], ["N", 0.3333, 1.0, 0.3611], ["N", 0.1667, 0.1667, 0.3611], ["N", 0.3333, 0.5, 0.3611], ["N", 0.5, 0.8333, 0.3611], ["N", 0.5, 0.3333, 0.3611], ["N", 0.6667, 0.6667, 0.3611], ["N", 0.8333, 1.0, 0.3611], ["N", 0.6667, 0.1667, 0.3611], ["N", 0.8333, 0.5, 0.3611], ["N", 0.0, 0.8333, 0.3611], ["N", 1.0, 0.3333, 0.3611], ["H", 0.3333, 1.0, 0.3395], ["H", 0.1667, 0.1667, 0.3395], ["H", 0.3333, 0.5, 0.3395], ["H", 0.5, 0.8333, 0.3395], ["H", 0.6667, 0.6667, 0.3395], ["H", 0.6667, 0.1667, 0.3395], ["H", 0.8333, 0.5, 0.3395], ["H", 0.0, 0.8333, 0.3395], ["H", 1.0, 0.3333, 0.3395], ["Ga", 0.0, 0.4997, 0.0003], ["Ga", 0.1631, 0.8285, 0.0009], ["Ga", 0.9993, 0.9966, 0.9997], ["Ga", 0.1676, 0.3323, 0.9997], ["Ga", 0.334, 0.665, 0.0007], ["Ga", 0.3351, 0.1657, 0.0077], ["Ga", 0.5017, 0.4995, 0.9989], ["Ga", 0.6678, 0.8313, 0.0004], ["Ga", 0.5038, 0.0017, 0.9988], ["Ga", 0.6695, 0.3321, 0.9977], ["Ga", 0.8346, 0.6638, 0.998], ["Ga", 0.8304, 0.1635, 0.0014], ["N", 0.1683, 0.6649, 0.0144], ["N", 0.3334, 0.9969, 0.0135], ["N", 0.1664, 0.165, 0.0135], ["N", 0.3343, 0.4974, 0.0131], ["N", 0.5018, 0.8339, 0.0135], ["N", 0.5017, 0.334, 0.0136], ["N", 0.6677, 0.6646, 0.0131], ["N", 0.8336, 0.9984, 0.0138], ["N", 0.6659, 0.1666, 0.0139], ["N", 0.8321, 0.4979, 0.0136], ["N", 0.9989, 0.8307, 0.0138], ["N", 0.0, 0.3304, 0.0136], ["Ga", 0.1668, 0.6659, 0.0554], ["Ga", 0.3336, 0.9975, 0.0558], ["Ga", 0.1646, 0.1664, 0.0558], ["Ga", 0.3338, 0.4998, 0.0548], ["Ga", 0.5007, 0.8337, 0.0549], ["Ga", 0.5028, 0.3357, 0.0556], ["Ga", 0.6673, 0.6666, 0.0546], ["Ga", 0.8331, 0.9996, 0.0551], ["Ga", 0.6666, 0.1673, 0.0549], ["Ga", 0.8332, 0.5002, 0.0546], ["Ga", 0.9992, 0.8323, 0.0549], ["Ga", 0.9998, 0.3333, 0.055], ["N", 0.0, 0.5, 0.0686], ["N", 0.1667, 0.8333, 0.0686], ["N", 0.0, 0.0, 0.0686], ["N", 0.1667, 0.3333, 0.0686], ["N", 0.3333, 0.6667, 0.0686], ["N", 0.3333, 0.1667, 0.0686], ["N", 0.5, 0.5, 0.0686], ["N", 0.6667, 0.8333, 0.0686], ["N", 0.5, 0.0, 0.0686], ["N", 0.6667, 0.3333, 0.0686], ["N", 0.8333, 0.6667, 0.0686], ["N", 0.8333, 0.1667, 0.0686], ["Ga", 0.0, 0.5, 0.1101], ["Ga", 0.1667, 0.8333, 0.1101], ["Ga", 0.0, 0.0, 0.1101], ["Ga", 0.1667, 0.3333, 0.1101], ["Ga", 0.3333, 0.6667, 0.1101], ["Ga", 0.3333, 0.1667, 0.1101], ["Ga", 0.5, 0.5, 0.1101], ["Ga", 0.6667, 0.8333, 0.1101], ["Ga", 0.5, 0.0, 0.1101], ["Ga", 0.6667, 0.3333, 0.1101], ["Ga", 0.8333, 0.6667, 0.1101], ["Ga", 0.8333, 0.1667, 0.1101], ["N", 0.1667, 0.6667, 0.1237], ["N", 0.3333, 1.0, 0.1237], ["N", 0.1667, 0.1667, 0.1237], ["N", 0.3333, 0.5, 0.1237], ["N", 0.5, 0.8333, 0.1237], ["N", 0.5, 0.3333, 0.1237], ["N", 0.6667, 0.6667, 0.1237], ["N", 0.8333, 1.0, 0.1237], ["N", 0.6667, 0.1667, 0.1237], ["N", 0.8333, 0.5, 0.1237], ["N", 0.0, 0.8333, 0.1237], ["N", 1.0, 0.3333, 0.1237], ["Ga", 0.1667, 0.6667, 0.1652], ["Ga", 0.3333, 1.0, 0.1652], ["Ga", 0.1667, 0.1667, 0.1652], ["Ga", 0.3333, 0.5, 0.1652], ["Ga", 0.5, 0.8333, 0.1652], ["Ga", 0.5, 0.3333, 0.1652], ["Ga", 0.6667, 0.6667, 0.1652], ["Ga", 0.8333, 1.0, 0.1652], ["Ga", 0.6667, 0.1667, 0.1652], ["Ga", 0.8333, 0.5, 0.1652], ["Ga", 0.0, 0.8333, 0.1652], ["Ga", 1.0, 0.3333, 0.1652], ["N", 0.0, 0.5, 0.1788], ["N", 0.1667, 0.8333, 0.1788], ["N", 0.0, 0.0, 0.1788], ["N", 0.1667, 0.3333, 0.1788], ["N", 0.3333, 0.6667, 0.1788], ["N", 0.3333, 0.1667, 0.1788], ["N", 0.5, 0.5, 0.1788], ["N", 0.6667, 0.8333, 0.1788], ["N", 0.5, 0.0, 0.1788], ["N", 0.6667, 0.3333, 0.1788], ["N", 0.8333, 0.6667, 0.1788], ["N", 0.8333, 0.1667, 0.1788], ["Ga", 0.0, 0.5, 0.2203], ["Ga", 0.1667, 0.8333, 0.2203], ["Ga", 0.0, 0.0, 0.2203], ["Ga", 0.1667, 0.3333, 0.2203], ["Ga", 0.3333, 0.6667, 0.2203], ["Ga", 0.3333, 0.1667, 0.2203], ["Ga", 0.5, 0.5, 0.2203], ["Ga", 0.6667, 0.8333, 0.2203], ["Ga", 0.5, 0.0, 0.2203], ["Ga", 0.6667, 0.3333, 0.2203], ["Ga", 0.8333, 0.6667, 0.2203], ["Ga", 0.8333, 0.1667, 0.2203], ["N", 0.1667, 0.6667, 0.2339], ["N", 0.3333, 1.0, 0.2339], ["N", 0.1667, 0.1667, 0.2339], ["N", 0.3333, 0.5, 0.2339], ["N", 0.5, 0.8333, 0.2339], ["N", 0.5, 0.3333, 0.2339], ["N", 0.6667, 0.6667, 0.2339], ["N", 0.8333, 1.0, 0.2339], ["N", 0.6667, 0.1667, 0.2339], ["N", 0.8333, 0.5, 0.2339], ["N", 0.0, 0.8333, 0.2339], ["N", 1.0, 0.3333, 0.2339], ["H", 0.3333, 1.0, 0.2555], ["H", 0.1667, 0.1667, 0.2555], ["H", 0.3333, 0.5, 0.2555], ["H", 0.5, 0.8333, 0.2555], ["H", 0.6667, 0.6667, 0.2555], ["H", 0.6667, 0.1667, 0.2555], ["H", 0.8333, 0.5, 0.2555], ["H", 0.0, 0.8333, 0.2555], ["H", 1.0, 0.3333, 0.2555], ["O", 0.845, 0.1844, 0.6366], ["N", 0.8546, 0.8176, 0.7363], ["O", 0.6736, 0.4889, 0.7377], ["O", 0.5524, 0.2812, 0.6918], ["O", 0.8235, 0.1607, 0.9611], ["N", 0.0055, 0.4978, 0.9606], ["Zr", 0.4841, 0.6656, 0.6599], ["Zr", 0.487, 0.6463, 0.9323], ["N", 0.0954, 0.7162, 0.7432], ["Zr", 0.0907, 0.1552, 0.7786], ["O", 0.0639, 0.6548, 0.6869], ["N", 0.6424, 0.3267, 0.9587], ["Zr", 0.1649, 0.8869, 0.8838], ["O", 0.4159, 0.8676, 0.7961], ["N", 0.1777, 0.7069, 0.9071], ["N", 0.1711, 0.919, 0.806], ["O", 0.3358, 0.7217, 0.6833], ["Zr", 0.6686, 0.4927, 0.9332], ["O", 0.2774, 0.5225, 0.7453], ["Zr", 0.6783, 0.993, 0.935], ["Zr", 0.5816, 0.0494, 0.8153], ["O", 0.0756, 0.7368, 0.8517], ["O", 0.6801, 0.7918, 0.6875], ["Ba", 0.6005, 0.7062, 0.8565], ["Zr", 0.0071, 0.5763, 0.7754], ["Zr", 0.8625, 0.8456, 0.9351], ["O", 0.0463, 0.3708, 0.9032], ["Zr", 0.3983, 0.6949, 0.7717], ["O", 0.6702, 0.3618, 0.6354], ["N", 0.8395, 0.6652, 0.9579], ["Ba", 0.3554, 0.0026, 0.7532], ["N", 0.6424, 0.9835, 0.8499], ["O", 0.6812, 0.988, 0.7852], ["O", 0.5801, 0.7031, 0.7552], ["O", 0.8341, 0.9946, 0.9121], ["O", 0.1826, 0.0683, 0.8668], ["N", 0.652, 0.8196, 0.6347], ["O", 0.9037, 0.0923, 0.7545], ["O", 0.1015, 0.9413, 0.6954], ["Zr", 0.1954, 0.7046, 0.652], ["Zr", 0.2228, 0.5635, 0.886], ["Ba", 0.9428, 0.0612, 0.705], ["N", 0.8307, 0.3483, 0.6839], ["O", 0.6699, 0.6735, 0.9139], ["N", 0.3641, 0.5218, 0.9008], ["Zr", 0.4907, 0.9406, 0.8777], ["O", 0.2386, 0.2508, 0.8105], ["Ba", 0.8838, 0.4545, 0.8585], ["O", 0.8769, 0.8346, 0.8547], ["N", 0.8953, 0.4046, 0.7515], ["O", 0.9935, 0.9891, 0.9614], ["O", 0.3583, 0.1815, 0.635], ["N", 0.1316, 0.4154, 0.6958], ["Zr", 0.1767, 0.0335, 0.6567], ["Zr", 0.2709, 0.3773, 0.7143], ["O", 0.6779, 0.8361, 0.96], ["Zr", 0.8206, 0.2134, 0.7709], ["Zr", 0.9464, 0.7997, 0.8202], ["O", 0.3545, 0.6773, 0.9613], ["Zr", 0.251, 0.7871, 0.8252], ["O", 0.9558, 0.9759, 0.7988], ["O", 0.2569, 0.2283, 0.6824], ["O", 0.0138, 0.8369, 0.9119], ["N", 0.2069, 0.8791, 0.6365], ["O", 0.4731, 0.1691, 0.8041], ["O", 0.51, 0.3237, 0.91], ["Ba", 0.9199, 0.0838, 0.8612], ["O", 0.6492, 0.1675, 0.7434], ["Zr", 0.5325, 0.1724, 0.9301], ["O", 0.5073, 0.5058, 0.9594], ["Zr", 0.8069, 0.8034, 0.6526], ["O", 0.7428, 0.7298, 0.8028], ["N", 0.5049, 0.007, 0.9587], ["O", 0.2, 0.2046, 0.7431], ["Zr", 0.9855, 0.7597, 0.7148], ["O", 0.7612, 0.2407, 0.8097], ["Ba", 0.6108, 0.1224, 0.6585], ["N", 0.0136, 0.5181, 0.636], ["O", 0.3473, 0.9968, 0.9102], ["O", 0.646, 0.1208, 0.9049], ["O", 0.1244, 0.4368, 0.8502], ["N", 0.5005, 0.8292, 0.9133], ["Zr", 0.2941, 0.0949, 0.8274], ["N", 0.1874, 0.6056, 0.7967], ["Zr", 0.013, 0.3497, 0.6576], ["Zr", 0.9995, 0.6449, 0.9349], ["O", 0.4139, 0.5619, 0.8056], ["O", 0.8079, 0.6379, 0.6878], ["O", 0.0366, 0.2957, 0.7905], ["O", 0.8389, 0.6642, 0.6314], ["O", 0.1515, 0.3369, 0.6338], ["Zr", 0.3322, 0.8288, 0.9391], ["N", 0.3712, 0.9795, 0.8491], ["O", 0.8357, 0.5148, 0.9087], ["O", 0.1655, 0.8091, 0.962], ["O", 0.8904, 0.5955, 0.8067], ["N", 0.496, 0.5136, 0.6374], ["Zr", 0.7249, 0.3457, 0.7212], ["O", 0.3426, 0.6758, 0.631], ["N", 0.9902, 0.986, 0.6398], ["O", 0.3681, 0.7874, 0.7389], ["N", 0.4634, 0.512, 0.6955], ["Ba", 0.2552, 0.2559, 0.9148], ["Zr", 0.2078, 0.442, 0.8134], ["Zr", 0.4548, 0.3518, 0.6651], ["O", 0.1551, 0.3204, 0.9604], ["Zr", 0.9955, 0.3309, 0.9436], ["O", 0.3498, 0.7248, 0.8568], ["Zr", 0.2002, 0.6247, 0.7165], ["Zr", 0.7737, 0.8717, 0.7723], ["Zr", 0.6547, 0.6488, 0.7189], ["Zr", 0.8399, 0.5053, 0.659], ["Ba", 0.5884, 0.464, 0.7886]]}, "structure_after_r2scan": {"lattice_angstrom": [[9.567, 5.524, 0.0], [-9.567, 5.524, 0.0], [0.0, 0.0, 47.159]], "sites_fractional": [["Ga", 0.0018, 0.5019, 0.5954], ["Ga", 0.1692, 0.8413, 0.5964], ["Ga", 0.9974, 0.0004, 0.598], ["Ga", 0.1682, 0.3358, 0.5957], ["Ga", 0.3337, 0.6652, 0.5924], ["Ga", 0.3383, 0.174, 0.5951], ["Ga", 0.5021, 0.5056, 0.5977], ["Ga", 0.6661, 0.8329, 0.5954], ["Ga", 0.4988, 0.9999, 0.5861], ["Ga", 0.6672, 0.3416, 0.5959], ["Ga", 0.8348, 0.6678, 0.5926], ["Ga", 0.839, 0.1683, 0.597], ["N", 0.1677, 0.6722, 0.5815], ["N", 0.3346, 0.0059, 0.5805], ["N", 0.1665, 0.166, 0.5827], ["N", 0.3347, 0.4996, 0.5808], ["N", 0.5009, 0.8341, 0.5799], ["N", 0.502, 0.3388, 0.5816], ["N", 0.667, 0.6673, 0.5806], ["N", 0.834, 0.002, 0.582], ["N", 0.6687, 0.1703, 0.5832], ["N", 0.8352, 0.5002, 0.5809], ["N", 0.0028, 0.8379, 0.5815], ["N", 0.0001, 0.3349, 0.5813], ["Ga", 0.1659, 0.6674, 0.5402], ["Ga", 0.3308, 0.0006, 0.539], ["Ga", 0.1657, 0.1662, 0.5409], ["Ga", 0.3337, 0.4986, 0.54], ["Ga", 0.5006, 0.8314, 0.5386], ["Ga", 0.5003, 0.335, 0.5405], ["Ga", 0.6658, 0.6658, 0.54], ["Ga", 0.8342, 0.0004, 0.5408], ["Ga", 0.6702, 0.1701, 0.5399], ["Ga", 0.8341, 0.5002, 0.5399], ["Ga", 0.0005, 0.8348, 0.5404], ["Ga", 0.0005, 0.3339, 0.5404], ["N", 0.0, 0.5, 0.5263], ["N", 0.1667, 0.8333, 0.5263], ["N", 0.0, 0.0, 0.5263], ["N", 0.1667, 0.3333, 0.5263], ["N", 0.3333, 0.6667, 0.5263], ["N", 0.3333, 0.1667, 0.5263], ["N", 0.5, 0.5, 0.5263], ["N", 0.6667, 0.8333, 0.5263], ["N", 0.5, 0.0, 0.5263], ["N", 0.6667, 0.3333, 0.5263], ["N", 0.8333, 0.6667, 0.5263], ["N", 0.8333, 0.1667, 0.5263], ["Ga", 0.0, 0.5, 0.4848], ["Ga", 0.1667, 0.8333, 0.4848], ["Ga", 0.0, 0.0, 0.4848], ["Ga", 0.1667, 0.3333, 0.4848], ["Ga", 0.3333, 0.6667, 0.4848], ["Ga", 0.3333, 0.1667, 0.4848], ["Ga", 0.5, 0.5, 0.4848], ["Ga", 0.6667, 0.8333, 0.4848], ["Ga", 0.5, 0.0, 0.4848], ["Ga", 0.6667, 0.3333, 0.4848], ["Ga", 0.8333, 0.6667, 0.4848], ["Ga", 0.8333, 0.1667, 0.4848], ["N", 0.1667, 0.6667, 0.4712], ["N", 0.3333, 1.0, 0.4712], ["N", 0.1667, 0.1667, 0.4712], ["N", 0.3333, 0.5, 0.4712], ["N", 0.5, 0.8333, 0.4712], ["N", 0.5, 0.3333, 0.4712], ["N", 0.6667, 0.6667, 0.4712], ["N", 0.8333, 1.0, 0.4712], ["N", 0.6667, 0.1667, 0.4712], ["N", 0.8333, 0.5, 0.4712], ["N", 0.0, 0.8333, 0.4712], ["N", 1.0, 0.3333, 0.4712], ["Ga", 0.1667, 0.6667, 0.4297], ["Ga", 0.3333, 1.0, 0.4297], ["Ga", 0.1667, 0.1667, 0.4297], ["Ga", 0.3333, 0.5, 0.4297], ["Ga", 0.5, 0.8333, 0.4297], ["Ga", 0.5, 0.3333, 0.4297], ["Ga", 0.6667, 0.6667, 0.4297], ["Ga", 0.8333, 1.0, 0.4297], ["Ga", 0.6667, 0.1667, 0.4297], ["Ga", 0.8333, 0.5, 0.4297], ["Ga", 0.0, 0.8333, 0.4297], ["Ga", 1.0, 0.3333, 0.4297], ["N", 0.0, 0.5, 0.4162], ["N", 0.1667, 0.8333, 0.4162], ["N", 0.0, 0.0, 0.4162], ["N", 0.1667, 0.3333, 0.4162], ["N", 0.3333, 0.6667, 0.4162], ["N", 0.3333, 0.1667, 0.4162], ["N", 0.5, 0.5, 0.4162], ["N", 0.6667, 0.8333, 0.4162], ["N", 0.5, 0.0, 0.4162], ["N", 0.6667, 0.3333, 0.4162], ["N", 0.8333, 0.6667, 0.4162], ["N", 0.8333, 0.1667, 0.4162], ["Ga", 0.0, 0.5, 0.3747], ["Ga", 0.1667, 0.8333, 0.3747], ["Ga", 0.0, 0.0, 0.3747], ["Ga", 0.1667, 0.3333, 0.3747], ["Ga", 0.3333, 0.6667, 0.3747], ["Ga", 0.3333, 0.1667, 0.3747], ["Ga", 0.5, 0.5, 0.3747], ["Ga", 0.6667, 0.8333, 0.3747], ["Ga", 0.5, 0.0, 0.3747], ["Ga", 0.6667, 0.3333, 0.3747], ["Ga", 0.8333, 0.6667, 0.3747], ["Ga", 0.8333, 0.1667, 0.3747], ["N", 0.1667, 0.6667, 0.3611], ["N", 0.3333, 1.0, 0.3611], ["N", 0.1667, 0.1667, 0.3611], ["N", 0.3333, 0.5, 0.3611], ["N", 0.5, 0.8333, 0.3611], ["N", 0.5, 0.3333, 0.3611], ["N", 0.6667, 0.6667, 0.3611], ["N", 0.8333, 1.0, 0.3611], ["N", 0.6667, 0.1667, 0.3611], ["N", 0.8333, 0.5, 0.3611], ["N", 0.0, 0.8333, 0.3611], ["N", 1.0, 0.3333, 0.3611], ["H", 0.3333, 1.0, 0.3395], ["H", 0.1667, 0.1667, 0.3395], ["H", 0.3333, 0.5, 0.3395], ["H", 0.5, 0.8333, 0.3395], ["H", 0.6667, 0.6667, 0.3395], ["H", 0.6667, 0.1667, 0.3395], ["H", 0.8333, 0.5, 0.3395], ["H", 0.0, 0.8333, 0.3395], ["H", 1.0, 0.3333, 0.3395], ["Ga", 0.9996, 0.4999, 0.0001], ["Ga", 0.1626, 0.8283, 0.0008], ["Ga", 0.9986, 0.9965, 0.9995], ["Ga", 0.1678, 0.3325, 0.9994], ["Ga", 0.3338, 0.6656, 0.0006], ["Ga", 0.3352, 0.1661, 0.0076], ["Ga", 0.5013, 0.5, 0.9989], ["Ga", 0.6674, 0.8317, 0.0001], ["Ga", 0.5037, 0.0023, 0.9983], ["Ga", 0.6682, 0.3324, 0.9973], ["Ga", 0.8341, 0.6641, 0.9978], ["Ga", 0.8301, 0.1634, 0.0012], ["N", 0.168, 0.6649, 0.0144], ["N", 0.3331, 0.997, 0.0135], ["N", 0.1662, 0.1651, 0.0134], ["N", 0.3339, 0.498, 0.0131], ["N", 0.5016, 0.8343, 0.0134], ["N", 0.5014, 0.3348, 0.0138], ["N", 0.6674, 0.6653, 0.0131], ["N", 0.8334, 0.9985, 0.0138], ["N", 0.6659, 0.1671, 0.0138], ["N", 0.8318, 0.4981, 0.0135], ["N", 0.9989, 0.8312, 0.0138], ["N", 0.0002, 0.3304, 0.0135], ["Ga", 0.1667, 0.6658, 0.0552], ["Ga", 0.3336, 0.9975, 0.0555], ["Ga", 0.1645, 0.1665, 0.0555], ["Ga", 0.3337, 0.5, 0.0546], ["Ga", 0.5007, 0.8338, 0.0546], ["Ga", 0.5029, 0.3361, 0.0554], ["Ga", 0.6676, 0.6669, 0.0544], ["Ga", 0.8329, 0.9996, 0.055], ["Ga", 0.6664, 0.1672, 0.0547], ["Ga", 0.833, 0.5001, 0.0543], ["Ga", 0.999, 0.8322, 0.0547], ["Ga", 0.9998, 0.3334, 0.0547], ["N", 0.0, 0.5, 0.0686], ["N", 0.1667, 0.8333, 0.0686], ["N", 0.0, 0.0, 0.0686], ["N", 0.1667, 0.3333, 0.0686], ["N", 0.3333, 0.6667, 0.0686], ["N", 0.3333, 0.1667, 0.0686], ["N", 0.5, 0.5, 0.0686], ["N", 0.6667, 0.8333, 0.0686], ["N", 0.5, 0.0, 0.0686], ["N", 0.6667, 0.3333, 0.0686], ["N", 0.8333, 0.6667, 0.0686], ["N", 0.8333, 0.1667, 0.0686], ["Ga", 0.0, 0.5, 0.1101], ["Ga", 0.1667, 0.8333, 0.1101], ["Ga", 0.0, 0.0, 0.1101], ["Ga", 0.1667, 0.3333, 0.1101], ["Ga", 0.3333, 0.6667, 0.1101], ["Ga", 0.3333, 0.1667, 0.1101], ["Ga", 0.5, 0.5, 0.1101], ["Ga", 0.6667, 0.8333, 0.1101], ["Ga", 0.5, 0.0, 0.1101], ["Ga", 0.6667, 0.3333, 0.1101], ["Ga", 0.8333, 0.6667, 0.1101], ["Ga", 0.8333, 0.1667, 0.1101], ["N", 0.1667, 0.6667, 0.1237], ["N", 0.3333, 1.0, 0.1237], ["N", 0.1667, 0.1667, 0.1237], ["N", 0.3333, 0.5, 0.1237], ["N", 0.5, 0.8333, 0.1237], ["N", 0.5, 0.3333, 0.1237], ["N", 0.6667, 0.6667, 0.1237], ["N", 0.8333, 1.0, 0.1237], ["N", 0.6667, 0.1667, 0.1237], ["N", 0.8333, 0.5, 0.1237], ["N", 0.0, 0.8333, 0.1237], ["N", 1.0, 0.3333, 0.1237], ["Ga", 0.1667, 0.6667, 0.1652], ["Ga", 0.3333, 1.0, 0.1652], ["Ga", 0.1667, 0.1667, 0.1652], ["Ga", 0.3333, 0.5, 0.1652], ["Ga", 0.5, 0.8333, 0.1652], ["Ga", 0.5, 0.3333, 0.1652], ["Ga", 0.6667, 0.6667, 0.1652], ["Ga", 0.8333, 1.0, 0.1652], ["Ga", 0.6667, 0.1667, 0.1652], ["Ga", 0.8333, 0.5, 0.1652], ["Ga", 0.0, 0.8333, 0.1652], ["Ga", 1.0, 0.3333, 0.1652], ["N", 0.0, 0.5, 0.1788], ["N", 0.1667, 0.8333, 0.1788], ["N", 0.0, 0.0, 0.1788], ["N", 0.1667, 0.3333, 0.1788], ["N", 0.3333, 0.6667, 0.1788], ["N", 0.3333, 0.1667, 0.1788], ["N", 0.5, 0.5, 0.1788], ["N", 0.6667, 0.8333, 0.1788], ["N", 0.5, 0.0, 0.1788], ["N", 0.6667, 0.3333, 0.1788], ["N", 0.8333, 0.6667, 0.1788], ["N", 0.8333, 0.1667, 0.1788], ["Ga", 0.0, 0.5, 0.2203], ["Ga", 0.1667, 0.8333, 0.2203], ["Ga", 0.0, 0.0, 0.2203], ["Ga", 0.1667, 0.3333, 0.2203], ["Ga", 0.3333, 0.6667, 0.2203], ["Ga", 0.3333, 0.1667, 0.2203], ["Ga", 0.5, 0.5, 0.2203], ["Ga", 0.6667, 0.8333, 0.2203], ["Ga", 0.5, 0.0, 0.2203], ["Ga", 0.6667, 0.3333, 0.2203], ["Ga", 0.8333, 0.6667, 0.2203], ["Ga", 0.8333, 0.1667, 0.2203], ["N", 0.1667, 0.6667, 0.2339], ["N", 0.3333, 1.0, 0.2339], ["N", 0.1667, 0.1667, 0.2339], ["N", 0.3333, 0.5, 0.2339], ["N", 0.5, 0.8333, 0.2339], ["N", 0.5, 0.3333, 0.2339], ["N", 0.6667, 0.6667, 0.2339], ["N", 0.8333, 1.0, 0.2339], ["N", 0.6667, 0.1667, 0.2339], ["N", 0.8333, 0.5, 0.2339], ["N", 0.0, 0.8333, 0.2339], ["N", 1.0, 0.3333, 0.2339], ["H", 0.3333, 1.0, 0.2555], ["H", 0.1667, 0.1667, 0.2555], ["H", 0.3333, 0.5, 0.2555], ["H", 0.5, 0.8333, 0.2555], ["H", 0.6667, 0.6667, 0.2555], ["H", 0.6667, 0.1667, 0.2555], ["H", 0.8333, 0.5, 0.2555], ["H", 0.0, 0.8333, 0.2555], ["H", 1.0, 0.3333, 0.2555], ["O", 0.8414, 0.1786, 0.6361], ["N", 0.8464, 0.8079, 0.7366], ["O", 0.6594, 0.4767, 0.7379], ["O", 0.5468, 0.2754, 0.691], ["O", 0.8228, 0.16, 0.9613], ["N", 0.0029, 0.4958, 0.9605], ["Zr", 0.4783, 0.6584, 0.6602], ["Zr", 0.4832, 0.6446, 0.9324], ["N", 0.0867, 0.7058, 0.7432], ["Zr", 0.0795, 0.1475, 0.7788], ["O", 0.057, 0.6474, 0.6868], ["N", 0.6369, 0.3254, 0.9586], ["Zr", 0.1595, 0.8825, 0.8839], ["O", 0.407, 0.8578, 0.796], ["N", 0.1752, 0.7082, 0.907], ["N", 0.1625, 0.9088, 0.8057], ["O", 0.3285, 0.7127, 0.6836], ["Zr", 0.6665, 0.4925, 0.933], ["O", 0.2697, 0.5129, 0.7453], ["Zr", 0.6775, 0.9942, 0.9346], ["Zr", 0.5697, 0.041, 0.8154], ["O", 0.0682, 0.7313, 0.8516], ["O", 0.67, 0.7802, 0.6874], ["Ba", 0.5919, 0.7015, 0.8563], ["Zr", 0.9974, 0.5679, 0.7757], ["Zr", 0.8607, 0.8455, 0.935], ["O", 0.0367, 0.3727, 0.9031], ["Zr", 0.3912, 0.6857, 0.772], ["O", 0.6682, 0.3552, 0.6352], ["N", 0.8374, 0.6645, 0.9578], ["Ba", 0.3419, 0.9889, 0.7536], ["N", 0.635, 0.9758, 0.8499], ["O", 0.6715, 0.9803, 0.7853], ["O", 0.5738, 0.6986, 0.7549], ["O", 0.8328, 0.9941, 0.9119], ["O", 0.1776, 0.0634, 0.8664], ["N", 0.65, 0.8164, 0.6346], ["O", 0.8932, 0.0828, 0.7545], ["O", 0.0906, 0.9305, 0.6947], ["Zr", 0.1899, 0.6982, 0.6524], ["Zr", 0.2157, 0.5591, 0.8862], ["Ba", 0.9438, 0.0571, 0.706], ["N", 0.8265, 0.3426, 0.6836], ["O", 0.6658, 0.6721, 0.9141], ["N", 0.3566, 0.5172, 0.9014], ["Zr", 0.4839, 0.9341, 0.8773], ["O", 0.2259, 0.241, 0.8106], ["Ba", 0.8786, 0.4456, 0.8587], ["O", 0.8685, 0.8282, 0.8549], ["N", 0.8814, 0.396, 0.752], ["O", 0.9926, 0.9889, 0.9613], ["O", 0.3521, 0.1758, 0.6348], ["N", 0.123, 0.4068, 0.6959], ["Zr", 0.1703, 0.026, 0.6567], ["Zr", 0.262, 0.3683, 0.7145], ["O", 0.6765, 0.8378, 0.9601], ["Zr", 0.8088, 0.2033, 0.7711], ["Zr", 0.938, 0.7918, 0.8206], ["O", 0.3519, 0.6777, 0.9614], ["Zr", 0.2428, 0.7792, 0.8252], ["O", 0.9466, 0.9688, 0.7994], ["O", 0.2488, 0.2191, 0.6826], ["O", 0.0106, 0.8367, 0.912], ["N", 0.2024, 0.8727, 0.6363], ["O", 0.4615, 0.159, 0.8031], ["O", 0.5106, 0.3246, 0.9092], ["Ba", 0.9137, 0.0781, 0.8597], ["O", 0.6409, 0.1585, 0.7424], ["Zr", 0.5292, 0.1713, 0.9294], ["O", 0.5055, 0.5068, 0.9596], ["Zr", 0.8017, 0.7986, 0.6532], ["O", 0.7352, 0.7221, 0.803], ["N", 0.503, 0.0081, 0.9584], ["O", 0.1863, 0.1944, 0.7427], ["Zr", 0.9758, 0.7494, 0.7151], ["O", 0.7485, 0.2326, 0.8097], ["Ba", 0.6102, 0.1181, 0.6593], ["N", 0.009, 0.5123, 0.636], ["O", 0.3427, 0.9973, 0.9103], ["O", 0.6447, 0.1202, 0.9048], ["O", 0.119, 0.431, 0.8504], ["N", 0.4981, 0.8279, 0.9137], ["Zr", 0.2841, 0.0864, 0.8267], ["N", 0.179, 0.5982, 0.7965], ["Zr", 0.0078, 0.3429, 0.6576], ["Zr", 0.9974, 0.6435, 0.9349], ["O", 0.4051, 0.5518, 0.8049], ["O", 0.7986, 0.6272, 0.6884], ["O", 0.0239, 0.2868, 0.791], ["O", 0.8345, 0.6605, 0.6317], ["O", 0.1507, 0.3364, 0.6338], ["Zr", 0.3311, 0.8298, 0.9391], ["N", 0.3658, 0.9738, 0.8486], ["O", 0.8335, 0.5168, 0.9086], ["O", 0.1636, 0.8081, 0.9621], ["O", 0.8804, 0.5858, 0.8072], ["N", 0.4934, 0.5092, 0.6374], ["Zr", 0.7169, 0.3381, 0.7213], ["O", 0.3392, 0.6727, 0.6311], ["N", 0.986, 0.9791, 0.6391], ["O", 0.3597, 0.7779, 0.739], ["N", 0.4544, 0.5037, 0.6952], ["Ba", 0.252, 0.2516, 0.9134], ["Zr", 0.1993, 0.4335, 0.8133], ["Zr", 0.4466, 0.3444, 0.6653], ["O", 0.1546, 0.3196, 0.9602], ["Zr", 0.9943, 0.3291, 0.9437], ["O", 0.3445, 0.7204, 0.8571], ["Zr", 0.194, 0.6169, 0.717], ["Zr", 0.7651, 0.8641, 0.7726], ["Zr", 0.6446, 0.639, 0.7193], ["Zr", 0.8351, 0.4991, 0.6594], ["Ba", 0.5918, 0.4558, 0.7898]]}, "definitions": "The barrier for holes is the channel's valence edge less the insulator's, and that for electrons is the insulator's conduction edge less the channel's. By our own rule, the glass's valence edge passes over one filled level for every 20 anions, which in oxides usually puts it 0.2 to 0.7 eV under the highest, and with nitrogen can put it further. Its conduction edge passes over up to as many empty levels that are spread over fewer than ten atoms.", "run_times": ["r²SCAN and HSE06 on the channel's crystal (4 atoms): 11 s on 16 vCPUs (Intel Xeon).", "melt, quench and vibrations of the glass with PET-MAD, 6 runs (100 atoms): 878 to 2,036 s each on 4 vCPUs (AMD EPYC, Intel Xeon).", "r²SCAN relaxation of the glass in the DFT code, 6 runs (100 atoms): 251 to 513 s each on 16 vCPUs (AMD EPYC, Intel Xeon).", "levels of the glass in the DFT code, once with HSE06 and twice with dielectric-dependent PBE0, 6 runs (100 atoms): 338 to 525 s each on 16 vCPUs (AMD EPYC, Intel Xeon).", "melt and quench of the insulator on the channel with PET-MAD, 10 runs (281 atoms): 863 to 5,090 s each on 16 vCPUs (AMD EPYC, Intel Xeon).", "r²SCAN relaxation of the stack in the DFT code, 10 runs (371 atoms): 368 to 1,240 s each on 16 vCPUs (AMD EPYC, Intel Xeon)."]}